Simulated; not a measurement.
{"formula": "Mg2AgAu2", "space_group": "C2/m", "property": "optical response and colour of a metal", "method": {"name": "r²SCAN", "program": "dft", "known_error": "In our tests on 21 metals, its reflectance near 633 nm missed the measured one by 4 percentage points in the median, but by 19 to 28 in copper, TiN and AuAl₂, and in an earlier test by 38 in VN."}, "notes": ["The spectrum is that of independent particles, without local fields or spin–orbit coupling. The free electrons' damping isn't calculated, but taken as 0.1 eV. The transitions between bands are smeared by 0.1 eV, and their lifetimes, which would smooth peaks and dips, are left out.", "A reflectance is a flat surface's at normal incidence, and the colour is that of its mirror reflection in daylight. They and ε are means over polarisations. The film is free-standing and has that mean ε, and the sunlight is AM1.5G. The sphere is far smaller than the wavelength, and a value for a range is a mean over photon energy.", "r²SCAN puts the filled d bands of Ag and Au too high, so any transitions from them begin too low, in a true metal by some tenths of an eV.", "The lowest plasmon is taken as the first energy at which ε₁ rises through zero with an ε₂ under 2, or under 5 if that zero is sharp."], "values": {"unscreened_plasma_energy_of_free_electrons_eV": 7.68, "least_unscreened_plasma_energy_over_polarisations_eV": 7.04, "polarisation_of_plasmon_and_onset": "in the direction in which the crystal conducts best", "lowest_plasmon_eV": null, "interband_onset_eV": null, "reflectance_percent": {"450 nm": 63, "550 nm": 75, "633 nm": 75, "650 nm": 75}, "permittivity_at_633_nm": {"ε1": -14, "ε2": 14}, "interband_ε2": {"0.5 eV": 58, "0.75 eV": 40, "1 eV": 23, "1.25 eV": 15, "1.5 eV": 13, "2 eV": 13, "3 eV": 7.1, "5 eV": 3.4}, "plasmonic_quality_−ε1/ε2_at_633_nm": 1.1, "colour_CIELAB": {"L*": 89, "a*": -3, "b*": 9, "C*": 10}, "sunlight_absorbed_by_an_opaque_piece_percent": 21, "daylight_through_a_10_nm_film_percent": 32, "width_of_hyperbolic_range_eV": 0.0, "absorption_of_a_small_sphere_in_water_um2_per_um3": {"400 to 700 nm": 23, "700 to 1350 nm": 2.9}, "mean_interband_ε2_from_800_to_2500_nm": 28}, "structure": {"cell": {"a": 7.717, "b": 4.747, "c": 5.252, "beta": 114.53}, "sites": [["Mg", "4i", 0.393, 0, 0.1967], ["Ag", "2a", 0, 0, 0], ["Au", "4i", 0.2087, 0, 0.6195]], "relaxed_in": "r²SCAN", "starting_structure": "a calculated one from the Alexandria database"}, "ground_state": {"method": "r²SCAN", "program": "dft", "energy_above_hull_meV_per_atom": 100, "magnetic_order": "none"}, "notes_on_the_results": {"notes": ["The free electrons' plasma energy is 7.68 eV (8.2 along b, 7.8 nearly perpendicular to the bc plane and 7.0 at 5° from c). The plasmon is given for light polarised in the direction in which the crystal conducts best. That polarisation's ε₁ first rises through zero at 7.53 eV, but with an ε₂ of 2.3 that is too damped to count as a plasmon. With such a loss a zero counts only if its width is under a fifth of its energy, and this one's width is more than that energy. That polarisation has no plasmon up to 21 eV.", "For light polarised in the direction in which the crystal conducts best, the ε₂ of the transitions between bands is already over 1 at 0.3 eV, the lowest energy that is looked at, so no onset is given.", "At 633 nm, by axis, ε is −19 + 12i along b, −17 + 7.2i at 8° from a and −7.2 + 22i nearly perpendicular to the ab plane. Depending on the polarisation, the reflectance runs from 62 to 84%, a contrast of 22 points.", "The absorption of a small sphere of it in water has no strong, clear peak between 0.5 and 5 eV, but rises to 127 μm² per μm³ by 5 eV. The sphere's plasmon needs ε₁ near −3.5 and a small ε₂.", "From 6.72 eV to 7.95 eV, ε₁ is negative for one polarisation and positive for another. But to count as hyperbolic it has to be larger in size than ε₂ in both, and no such range is 0.05 eV wide. Within that stretch it comes nearest at 6.92 eV, where ε is −0.34 + 2.5i nearly perpendicular to the ab plane and 0.15 + 2.8i at 5° from a."]}, "run_times": {"this_property": ["r²SCAN single point with independent-particle optics (5 atoms, 672 k-points, 67 bands, k·p interpolation between the k-points): 75 s on 4 vCPUs (Intel Xeon)."]}}